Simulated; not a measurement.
{"property": "how strain changes a hop's barrier", "host": "monoclinic ZrO2", "formula": "ZrO2", "defect": "an interstitial Cu", "symbol": "Cu_i", "method": "Plane-wave PAW DFT, in a supercell of 144 sites with one k-point away from Γ, Gaussian smearing of 0.01 eV and no symmetry, at 0 K and without vibrations, dispersion or spin–orbit coupling. The starts are the lowest form and the highest saddle of the lowest path for long-range travel that a search with elastic bands had found in r²SCAN, without strain and with an older build. r²SCAN relaxed the atoms to 0.005 eV/Å without strain, and to 0.01 at each strain of the series. The saddle, to twice those forces, came from a minimum-mode search that tested its curvature and order once but not its ends, and was mostly followed by relaxations across that mode and our own Newton steps along it. HSE06 and PBEsol each moved the atoms again, without strain. Each method has its own lattice and elastic constants, and its cutoff's middle is 570 eV in r²SCAN, 510 eV in HSE06 and 510 eV in PBEsol. Each relaxed cell was searched for lower electronic states, with an open shell's net spin held. A strained one starts from the unstrained structure and magnetic order, so another form may come lower under strain. Dipoles come from the stress less the perfect supercell's, averaged over the defect's own symmetry. Charged formation energies have Kumagai and Oba's correction, with r²SCAN's static permittivity and its slope in the strain. Their dipoles take the band edge's own slope, in place of the program's estimated offset. A barrier is a plain difference of energies.", "known_error": "This kind missed its check against measurements. The main methods missed five measured migration volumes, all small, by 93% of their mean size on average. Only one was in a host with a gap, germanium, where r²SCAN has the right sign but over twice the size. No saddle's anisotropy was checked. A migration volume can depend on the supercell's size, mostly in oxides and Ge. In r²SCAN a larger supercell changed 13 of 77 migration volumes by over 10% and 0.5 Å³, with a median of 19% among those. Ten of them were among the 32 in oxides, and two among the five in Ge.", "definitions": "Strain and stress are positive in tension. The conventional cell's a lies along x and its b in the plane of x and y, and tensors are listed as xx, yy, zz, yz, xz and xy. The elastic dipole is minus the formation energy's slope in the strain, with the atoms' chemical potentials fixed. The relaxation volume is that energy's slope in the pressure, where 1 Å³ is 6.24 meV/GPa. It's the crystal's change of volume at a fixed number of sites. An atom's listed neighbours are only its nearest, and may leave out bonds that are over about a tenth longer. A charged defect's values depend on where its electrons go, and have the Fermi level tied to the valence band's top unless they name the conduction band. Where a strain splits either edge, dipoles and slopes take its mean. The barrier is the saddle's energy over the lowest form's, which needn't lie beside it, and leaves out the defect's formation. The migration dipole is the saddle's less the mean over the lowest form's orientations, and a positive migration volume means that pressure raises the barrier. Under biaxial strain the crystal is a film on the named plane with a free face, and under uniaxial stress a bar along the named direction with free sides, both by linear elasticity.", "notes": ["Another path's top lay within 0.15 eV of this saddle, and could come lower under strain.", "This charge needn't be the stable one at a given Fermi level.", "All the methods share a supercell and k-point that needn't have the host's symmetry. Where an unpaired electron has nearly equal orbitals to choose from, that can pick one or turn the dipole."], "host_crystal": {"space_group": "P2_1/c", "a_b_c_Å": {"r²SCAN": [5.153, 5.225, 5.33], "HSE06": [5.15, 5.197, 5.323], "PBEsol": [5.128, 5.211, 5.296]}, "β_in_r²SCAN_degrees": 99.4, "volume_per_atom_Å3": {"r²SCAN": 11.8, "HSE06": 11.71, "PBEsol": 11.63}, "bulk_modulus_GPa": {"r²SCAN": 176, "HSE06": 203, "PBEsol": 170}, "elastic_constants_in_r²SCAN_GPa": {"C11": 320, "C12": 175, "C13": 88, "C15": 48, "C22": 399, "C23": 166, "C25": -6, "C33": 248, "C35": 9, "C44": 86, "C46": -10, "C55": 89, "C66": 130}, "band_gap_eV": {"r²SCAN": 4.15, "HSE06": 5.3, "PBEsol": 3.59}, "gap_under_pressure_meV_per_GPa": {"r²SCAN": 0.8, "HSE06": -3.6, "PBEsol": 6.0}}, "lowest_form": {"charge": 2, "net_spin_μB": 1, "structure_in_r²SCAN": {"point_group_within_0.04_Å": "-1", "in_words": "One Cu lies between the sites, with 4 O at 1.91 to 1.92 Å and 2 Zr at 2.56 Å. The largest moments, in μB, are 0.57 on Cu, 0.10 on O, 0.10 on O and 0.10 on O.", "nearest_atoms_Å": ["Cu 0.00 0.00 0.00", "O -0.49 1.66 0.81", "O 0.49 -1.66 -0.81", "O 0.01 -0.83 1.73", "O -0.01 0.83 -1.73", "Zr -1.92 0.23 1.68", "Zr 1.92 -0.23 -1.68"]}, "Bader_charges_and_volumes_in_r²SCAN": "Cu +1.05 e and 8.9 Å³; the perfect host's O -1.34 e and 12.7 Å³; the perfect host's Zr +2.69 e and 10.0 Å³", "elastic_dipole_eV": {"r²SCAN": [5.2, 10.3, 6.7, 0.1, -4.4, -2.8], "HSE06": [6.1, 10.7, 9.2, 0.3, -4.9, -3.2], "PBEsol": [4.4, 9.8, 5.9, 0.1, -3.8, -2.5]}, "relaxation_volume_Å3": {"r²SCAN": 6.8, "HSE06": 7.2, "PBEsol": 6.3}, "relaxation_volume_with_the_Fermi_level_at_the_conduction_band_Å3": {"r²SCAN": 7.0, "HSE06": 6.0, "PBEsol": 8.2}}, "saddle": {"charge": 2, "net_spin_μB": 1, "structure_in_r²SCAN": {"point_group_within_0.04_Å": "1", "in_words": "One Cu lies between the sites, with 4 O at 1.82 to 1.91 Å and 3 Zr at 2.41 to 2.57 Å. The host's other largest moves are Zr by 0.37 Å. The largest moments, in μB, are 0.50 on Cu, 0.16 on O and 0.16 on O.", "nearest_atoms_Å": ["Cu 0.00 0.00 0.00", "O -1.73 0.52 -0.23", "O 0.93 0.83 1.36", "O 1.30 -0.25 -1.31", "O 0.37 -1.84 0.33", "Zr -0.46 -1.48 -1.84", "Zr 2.29 -0.89 0.68", "Zr -0.99 2.03 1.22"]}, "Bader_charges_and_volumes_in_r²SCAN": "Cu +0.97 e and 9.2 Å³", "elastic_dipole_eV": {"r²SCAN": [11.8, 24.9, 15.7, 8.7, 3.2, -4.9], "HSE06": [14.1, 25.8, 20.8, 9.4, 2.3, -5.4], "PBEsol": [10.5, 23.7, 13.2, 8.5, 3.7, -4.6]}, "relaxation_volume_Å3": {"r²SCAN": 12.1, "HSE06": 14.5, "PBEsol": 10.5}, "relaxation_volume_with_the_Fermi_level_at_the_conduction_band_Å3": {"r²SCAN": 12.4, "HSE06": 13.3, "PBEsol": 12.4}}, "hop": {"largest_moves_between_its_ends": "Cu by (0.4, 2.6, -2.6) Å", "barrier_eV": {"r²SCAN": 2.97, "HSE06": 3.14, "PBEsol": 2.76}, "migration_dipole_eV": {"r²SCAN": [6.6, 14.6, 8.9, 8.7, 7.6, -4.9], "HSE06": [8.0, 15.1, 11.6, 9.4, 7.2, -5.4], "PBEsol": [6.1, 13.9, 7.3, 8.5, 7.5, -4.6]}, "migration_volume_Å3": {"r²SCAN": 5.4, "HSE06": 7.3, "PBEsol": 4.2}, "slopes_of_the_barrier": {"meV_per_%_of_biaxial_strain": {"(0 0 1)": {"r²SCAN": -94, "HSE06": -90, "PBEsol": -104}}, "meV_per_%_of_strain_under_uniaxial_stress": {"[1 0 0]": {"r²SCAN": 43, "HSE06": 33, "PBEsol": 44}}}, "classical_rates_with_an_assumed_prefactor_of_1e13_per_s": {"at_400_°C": {"log10_of_hops_per_s": {"r²SCAN": -9.2, "HSE06": -10.5, "PBEsol": -7.7}, "factor_at_1_GPa_of_pressure": {"r²SCAN": 0.56, "HSE06": 0.46, "PBEsol": 0.63}, "range_of_the_methods_in_decades": 2.8}}}, "agreement_of_the_methods": "Each of the defect's volumes and slopes has 3 methods. Of the 7 that aren't close to zero, they agree on every sign, and their range is a median 26% of the largest size.", "series_in_r²SCAN": {"hydrostatic_pressure": {"volume_change_%": [-1.5, 0.0, 1.5], "pressure_GPa": [2.44, 0.0, -2.84], "lowest_form": {"mean_distance_from_Cu_to_its_4_nearest_O_Å": [1.909, 1.912, 1.916]}, "saddle": {"mean_distance_from_Cu_to_its_4_nearest_O_Å": [1.854, 1.859, 1.867]}, "barrier_eV": [3.033, 2.968, 2.861]}, "biaxial_strain_on_(0 0 1)": {"strain_%": [-2.0, -1.0, 0.0, 1.0, 2.0], "stress_GPa": [-7.99, -4.03, 0.0, 3.92, 7.67], "volume_change_per_unit_strain": 0.99, "lowest_form": {"mean_distance_from_Cu_to_its_4_nearest_O_Å": [1.913, 1.912, 1.912, 1.912, 1.912]}, "saddle": {"mean_distance_from_Cu_to_its_4_nearest_O_Å": [1.851, 1.854, 1.859, 1.865, 1.871]}, "barrier_eV": [3.099, 3.052, 2.968, 2.865, 2.744]}, "uniaxial_stress_along_[1 0 0]": {"strain_%": [-1.0, 0.0, 1.0], "stress_GPa": [-2.08, 0.0, 2.22], "volume_change_per_unit_strain": 0.52, "lowest_form": {"mean_distance_from_Cu_to_its_4_nearest_O_Å": [1.914, 1.912, 1.91]}, "saddle": {"mean_distance_from_Cu_to_its_4_nearest_O_Å": [1.857, 1.859, 1.862]}, "barrier_eV": [2.917, 2.968, 3.004]}}, "run_times": ["r²SCAN relaxation and search for lower states of the perfect supercell, in the DFT code (144 atoms): 147 s on 8 vCPUs (AMD EPYC).", "r²SCAN relaxation and search for lower states, in the DFT code (145 atoms): 195 s on 8 vCPUs (AMD EPYC).", "r²SCAN relaxations and searches for lower states under strain of the perfect supercell, in the DFT code, 3 runs (144 atoms): 333 to 593 s each on 8 vCPUs (AMD EPYC).", "r²SCAN relaxations and searches for lower states under strain, in the DFT code (145 atoms): 1,292 s on 8 vCPUs (AMD EPYC).", "r²SCAN saddle search and search for lower states, in the DFT code (145 atoms): 1,134 s on 8 vCPUs (AMD EPYC).", "r²SCAN saddle searches and searches for lower states under strain, in the DFT code (145 atoms): 2,009 s on 8 vCPUs (AMD EPYC).", "HSE06 relaxation and search for lower states of the perfect supercell, in the DFT code (144 atoms): 37 s on one H200.", "HSE06 relaxation and search for lower states, in the DFT code (145 atoms): 35 s on one H200.", "HSE06 saddle search and search for lower states, in the DFT code (145 atoms): 56 s on one H200.", "PBEsol relaxation and search for lower states of the perfect supercell, in the DFT code (144 atoms): 89 s on 8 vCPUs (AMD EPYC).", "PBEsol relaxation and search for lower states, in the DFT code (145 atoms): 114 s on 8 vCPUs (AMD EPYC).", "PBEsol saddle search and search for lower states, in the DFT code (145 atoms): 156 s on 8 vCPUs (AMD EPYC)."]}